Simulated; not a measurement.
{"formula": "Sc11Nb3O24", "space_group": "P1", "property": "point defect", "of": {"defect": "Zr on Sc's site", "site": ["Sc", "1a", 0.1776, 0.3567, 0.8835]}, "method": {"name": "HSE06 supercell at one k-point, with the atoms held where r²SCAN left them after a search in PBEsol, and corrected for its size", "program": "VASP 6.6.1, with our DFT code for the band gap and the permittivities, and pydefect 0.10.1 for the correction"}, "notes": ["Charges from +1 to −1 were calculated, in a supercell of 114 atoms whose images lie 9.3 Å apart. There, at one mean-value k-point, away from Γ, VASP relaxed twelve defect structures with PBEsol, and then, with r²SCAN, the best at each charge that the defect held. A relaxation stops, often at its first step in the second functional, once it is predicted to gain under 4 meV more in the first or 8 meV in the second, and that gain is counted. One that runs out of steps may have up to 50 meV left. The size correction (after Kumagai and Oba) uses a static permittivity of 25 to 35 by axis. Of three sites it is on the one that is lowest at a charge of +1, by 0.04 and 0.04 eV in PBEsol. Its other charges were started only there, and on another site its levels may differ. Of the eleven sites that Sc has, only three were calculated.", "Only the nearest neighbours are listed, so longer bonds may be left out.", "In such a compound of Nb, HSE06's gap may be too wide as well as too narrow, and the levels' depths err with it.", "The remaining notes are on the crystal's structure and ground state.", "In a wide-gap oxide of Ti, V, Nb, Ta, Mo or W, the gap in r²SCAN is typically 0 to 15% below the measured edge of absorption, by our tests."], "caution": "Some of these results are doubtful; see the notes after them.", "values": {"host_band_gap_eV": 4.8, "stable_charges": [1, 0], "transition_levels": [{"charges": "+1/0", "above_valence_band_eV": 3.85, "below_conduction_band_eV": 0.94}]}, "structure": {"cell": {"a": 7.866, "b": 7.887, "c": 7.921, "alpha": 71.33, "beta": 72.25, "gamma": 72.31}, "sites": [["Sc", "1a", 0, 0, 0], ["Sc", "1a", 0.02, 0.7955, 0.6767], ["Sc", "1a", 0.1776, 0.3567, 0.8835], ["Sc", "1a", 0.2123, 0.1602, 0.5556], ["Sc", "1a", 0.3159, 0.971, 0.2177], ["Sc", "1a", 0.4994, 0.4954, 0.4864], ["Sc", "1a", 0.5347, 0.2833, 0.176], ["Sc", "1a", 0.6789, 0.8613, 0.3817], ["Sc", "1a", 0.7099, 0.6495, 0.0634], ["Sc", "1a", 0.8231, 0.4649, 0.7112], ["Sc", "1a", 0.8914, 0.1789, 0.3511], ["Nb", "1a", 0.0995, 0.5815, 0.2858], ["Nb", "1a", 0.3928, 0.6759, 0.8419], ["Nb", "1a", 0.6062, 0.0791, 0.7762], ["O", "1a", 0.0194, 0.2416, 0.7842], ["O", "1a", 0.0208, 0.3498, 0.4033], ["O", "1a", 0.0982, 0.1642, 0.1095], ["O", "1a", 0.1123, 0.9897, 0.4583], ["O", "1a", 0.1904, 0.8041, 0.1544], ["O", "1a", 0.2032, 0.8935, 0.7818], ["O", "1a", 0.2502, 0.5063, 0.0333], ["O", "1a", 0.2794, 0.5882, 0.6887], ["O", "1a", 0.3298, 0.4332, 0.3643], ["O", "1a", 0.3787, 0.2137, 0.6912], ["O", "1a", 0.4371, 0.0641, 0.3713], ["O", "1a", 0.4749, 0.1511, 0.0073], ["O", "1a", 0.52, 0.7443, 0.285], ["O", "1a", 0.5157, 0.8382, 0.8952], ["O", "1a", 0.588, 0.6626, 0.6169], ["O", "1a", 0.6056, 0.4887, 0.9466], ["O", "1a", 0.6918, 0.3027, 0.6441], ["O", "1a", 0.6911, 0.4024, 0.2686], ["O", "1a", 0.742, 0.9841, 0.5552], ["O", "1a", 0.7774, 0.0793, 0.1919], ["O", "1a", 0.8303, 0.9384, 0.8685], ["O", "1a", 0.8809, 0.7072, 0.1903], ["O", "1a", 0.9333, 0.5636, 0.8676], ["O", "1a", 0.9698, 0.6586, 0.5079]], "relaxed_in": "r²SCAN", "starting_structure": "a calculated one from the Materials Project"}, "ground_state": {"method": "r²SCAN", "program": "our DFT code", "energy_above_hull_meV_per_atom": 8, "magnetic_order": "none"}, "notes_on_the_results": {"notes": ["VASP then ran HSE06 on two of the defect's structures and on the perfect cell, with the atoms held. Those are the states that were stable in r²SCAN or might become so, with any other spin that lay lowest in PBEsol but that neither of the two could hold, and the hybrid hasn't tested any other charge. The valence-band top is the perfect cell's highest level, moved by r²SCAN's step from its k-point to the true top, and the gap of 4.8 eV is HSE06's by our DFT code.", "As the Fermi level rises through the gap, the defect's charge goes from +1 to 0. (+1/0) lies 3.85 eV above the valence-band top and 0.94 eV below the conduction-band bottom. No negative state was found to be stable in the gap.", "Counting from the valence-band top, the study from r²SCAN's energies, in the same gap, has (+1/0) at 3.94 eV.", "At a charge of +1, it has 7 O at 2.02 to 2.39 Å, where Sc had 6 O at 2.01 to 2.20 Å. At a charge of 0, with one unpaired electron and 89% of the atoms' spin on one Nb, it has 7 O at 2.04 to 2.45 Å, where Sc had 6 O at 2.01 to 2.20 Å.", "Where Zr has a partly filled d or f shell, its levels are less sure, since its structures and spins come from semilocal functionals, and a hybrid too can misplace such a shell. At a charge of −1 the extra electrons spread widely from each of the search's usual starting structures that settled in PBEsol, whose conduction band lies too low. A DX centre isn't ruled out."], "on_the_method": {"known_error": "Twenty donors' levels were 0.13 eV from measured ones on average, but the eight deeper than 0.1 eV were 0.3 off and the worst 1.2."}}, "run_times": {"this_property": ["Our DFT code, r²SCAN single point (38 atoms, 3×3×3 k-mesh): 71 s on 4 vCPUs (AMD EPYC).", "Our DFT code, HSE06 single point with band energies (38 atoms, 12 k-points, bands at 3 k-points): 5.1 min on 16 vCPUs (Intel Xeon).", "Our DFT code, r²SCAN single point with band energies (38 atoms, 60 k-points, bands at 4 k-points): 29 s on 16 vCPUs (AMD EPYC).", "Our DFT code, r²SCAN DFPT Γ-point phonons, permittivity and Born charges with their ground state (38 atoms, 3×3×3 k-mesh, further k-points of its own for the field's response): 4.9 min on 16 vCPUs (AMD EPYC).", "pydefect, finite-size charge corrections, 13 runs: 2 to 4 s each on 4 vCPUs (AMD EPYC), summing to 42 s.", "Its runs, timed or not, include those on the perfect crystal, and the semilocal search for the defect's structures."]}}